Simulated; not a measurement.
{"formula": "Sc4NSe2S", "space_group": "P2/m", "property": "Bader charges", "method": {"name": "r²SCAN, with Bader's analysis of the density", "program": "our DFT code", "known_error": "In our tests on over 100 crystals, our DFT code's and VASP's mean charges of an element differed by 0.01 e in the median, and by about 0.3 e at most, in perchlorates, where our DFT code's match a calculation with all the electrons."}, "notes": ["Sites are numbered by element in the order of the structure's list, and are given only where an element's atoms differ by 0.05 e or more.", "A Bader charge is not an oxidation state: in a salt it's usually smaller, and in an alloy it also counts how the atoms share the space.", "Our own script averages the atoms' charges, and gives any maximum of the density on a bond between two like atoms of a non-metal or metalloid to those atoms.", "Electrons between the atoms, as in an electride, count as an atom's unless the density has a maximum there."], "values": {"mean_charges_e": {"Sc": 1.63, "N": -2.08, "Se": -1.41, "S": -1.65}, "charges_of_unlike_sites_e": {"Se1": -1.45, "Se2": -1.36}, "mean_basin_volumes_Å3": {"Sc": 10.7, "N": 16.8, "Se": 27.6, "S": 23.7}}, "structure": {"cell": {"a": 6.301, "b": 3.584, "c": 6.467, "beta": 108.63}, "sites": [["Sc", "2m", 0.2301, 0, 0.794], ["Sc", "2n", 0.2089, 0.5, 0.1998], ["N", "1a", 0, 0, 0], ["Se", "1f", 0, 0.5, 0.5], ["Se", "1g", 0.5, 0, 0.5], ["S", "1e", 0.5, 0.5, 0]], "relaxed_in": "r²SCAN", "starting_structure": "a calculated one from the Alexandria database"}, "ground_state": {"method": "r²SCAN", "program": "our DFT code", "energy_above_hull_meV_per_atom": 101, "magnetic_order": "none"}, "run_times": {"this_property": ["Our DFT code, r²SCAN single point with Bader charges (8 atoms, 616 k-points): 12 s on 16 vCPUs (AMD EPYC)."]}}